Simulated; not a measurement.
{"formula": "Rb3Np3SnS8", "space_group": "R-3m", "property": "Mössbauer parameters", "of": {"nucleus": "119Sn"}, "method": {"name": "r²SCAN+rVV10", "program": "dft", "known_error": "In our tests its isomer shifts missed 27 measured ones by 0.12 mm/s on average, and its splittings were typically a quarter off, and too large for tin(II)."}, "notes": ["The parameters are for atoms at rest. Velocities are for the γ ray of 23.87 keV. The splitting has the sign of eQVzz, for the excited level's tabulated quadrupole moment Q of −132 mb (Stone, IAEA, INDC(NDS)-0833, 2021).", "The hyperfine field rests on the calculated magnetic order, leaves out its orbital and dipolar parts, and isn't given as a value. At Sb in Pd₂MnSb it was 15% too large (Phys. Rev. C 13, OSTI 7362589).", "The isomer shift is against CaSnO₃ or SnO₂, from the density at the nucleus by a straight line that is fitted to the measured shifts of 27 sites. How well it ranks similar crystals hasn't been tested.", "Spin–orbit coupling is left out, which can move the gradients at and beside Np and Sn. In our tests it moved some heavy elements' by next to nothing, and Bi's in Bi₂Se₃ by over half.", "The gradients are those of the magnetic state, whose order, uneven filling of the orbitals or slight distortion can give a site a gradient or an asymmetry that the structure's symmetry forbids.", "The remaining notes are on the crystal's structure and ground state.", "A partly filled 5f shell has several states in r²SCAN, and a calculation can end in one that is up to 0.1 eV per atom above the lowest, with another gap and another ranking of the magnetic orders.", "The ground state's moments on neptunium are the spins alone, without the orbital moments that spin–orbit coupling brings. The real moments on neptunium, and their order, may be quite different, or they may vanish.", "r²SCAN puts the filled 5f levels of neptunium too high and the empty ones too low, so the real gap may be much wider than r²SCAN's.", "r²SCAN+rVV10 can choose the wrong magnetic order, or give one to a crystal that really has none."], "caution": "The crystal's structure or ground state is in some doubt; see the notes after the results.", "values": {"sites": {"Sn": {"isomer_shift_mm_per_s": 2.56, "quadrupole_splitting_mm_per_s": -0.1, "Vzz_1e21_V_per_m2": 1.15, "asymmetry": 0.75, "Vzz_axis": "at 76° to its shortest bond (to S)", "contact_hyperfine_field_T": null}}}, "structure": {"cell": {"a": 8.18, "c": 22.932}, "sites": [["Rb", "9d", 0.5, 0, 0.5], ["Np", "9e", 0.5, 0, 0], ["Sn", "3a", 0, 0, 0], ["S", "6c", 0, 0, 0.2681], ["S", "18h", 0.1701, 0.8299, 0.6045]], "relaxed_in": "r²SCAN+rVV10", "starting_structure": "a calculated one from the Alexandria database"}, "ground_state": {"method": "r²SCAN+rVV10", "program": "dft", "energy_above_hull_meV_per_atom": 39, "magnetic_order": "antiferromagnetic", "kind_of_order_is_decided_in_this_method": false}, "notes_on_the_results": {"notes": ["At Sn the calculation gives a contact hyperfine field of size 37.8 T.", "By Löwdin's projections, Sn's valence shell holds 1.53 s and 1.80 p electrons, of which the p orbital along the axis of Vzz holds 0.59 electrons, and the two across it 0.61 each on average. These counts move charge from anions to cations, so they compare only between sites with like neighbours, and to about 0.03 electron. In our tests an imbalance of under 0.2 electron followed the gradient poorly. In a few test crystals an s electron was worth about +3.6 mm/s of shift, and a p electron −0.4.", "The remaining notes are on the crystal's structure and ground state.", "In its magnetic order, a distortion shifts atoms by up to 0.03 Å, which is averaged out in the structure that is given."]}, "run_times": {"this_property": ["r²SCAN+rVV10 single point with electric field gradients, with its SCF unconverged, 3 runs (60 atoms, 64 k-points, spin-polarised): 19 to 59 min each on 16 vCPUs (AMD EPYC), summing to 2.0 h.", "r²SCAN+rVV10 single point with electric field gradients, 2 runs (60 atoms, 64 k-points, spin-polarised): 68 min to 1.8 h each on 32 vCPUs (Intel Xeon).", "r²SCAN+rVV10 single point, with its SCF unconverged (60 atoms, 64 k-points, spin-polarised): 63 min on 16 vCPUs (Intel Xeon).", "r²SCAN+rVV10 single point (60 atoms, 64 k-points, spin-polarised): 3.0 h on 32 vCPUs (Intel Xeon).", "Together these used 238 vCPU-hours."]}}